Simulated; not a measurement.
{"formula": "AuU(PO4)2", "space_group": "C2/m", "property": "electric field gradients and quadrupole couplings", "method": {"name": "r²SCAN+U (U = 1 eV on uranium)", "program": "dft", "known_error": "These runs use the DFT code's usual PAW data, as the ground state did."}, "notes": ["The gradients are for atoms at rest. Vzz is the tensor's principal value of largest size. A coupling is the size of eQVzz/h, for the isotope's tabulated quadrupole moment Q (Stone, IAEA, INDC(NDS)-0833, 2021). A site's number counts its element's sites in the structure's order.", "Spin–orbit coupling is left out, which can move the gradients at and beside Au and U. In our tests it moved some heavy elements' by next to nothing, and Bi's in Bi₂Se₃ by over half.", "The gradients are those of the magnetic state, whose order, uneven filling of the orbitals or slight distortion can give a site a gradient or an asymmetry that the structure's symmetry forbids. Where it makes a site's atoms differ, the largest is given. An NQR line leaves out the hyperfine field of that order, which would split it.", "The remaining notes are on the crystal's structure and ground state.", "The ground state's moments on uranium are the spins alone, without the orbital moments that spin–orbit coupling brings. The real moments on uranium, and their order, may be quite different, or they may vanish.", "In our tests on UO₂, CeO₂ and CeF₃, the gap in r²SCAN+U was about 1 to 3 eV too narrow (against the measured gaps in Chen and Kaltsoyannis, J. Phys. Chem. C 126, 11426, 2022; Lukens et al., Chemical Science, 2023; and Itoh et al., Journal of Luminescence, 2009).", "With spin–orbit coupling a gap in r²SCAN+U is usually too narrow, so it needn't be nearer the real one than the gap without.", "r²SCAN+U can choose the wrong magnetic order, or give one to a crystal that really has none."], "caution": "The crystal's structure or ground state is in some doubt; see the notes after the results.", "structure": {"cell": {"a": 9.405, "b": 5.584, "c": 8.459, "beta": 105.36}, "sites": [["Au", "2a", 0, 0, 0], ["U", "2c", 0, 0, 0.5], ["P", "4i", 0.2936, 0, 0.287], ["O", "4i", 0.1853, 0, 0.3972], ["O", "4i", 0.2176, 0, 0.107], ["O", "8j", 0.106, 0.2772, 0.6657]], "relaxed_in": "r²SCAN+U (U = 1 eV on uranium)", "starting_structure": "a calculated one from the Alexandria database"}, "values": {"sites": {"Au": {"Vzz_1e21_V_per_m2": -32.9, "asymmetry": 0.23, "Vzz_axis": "towards a neighbouring O", "isotope": "197Au", "quadrupole_coupling_size_MHz": 435, "highest_NQR_line_MHz": 220}, "U": {"Vzz_1e21_V_per_m2": null}, "P": {"Vzz_1e21_V_per_m2": -3.49, "asymmetry": 0.33}, "O1": {"Vzz_1e21_V_per_m2": 9.12, "asymmetry": 0.01, "isotope": "17O", "quadrupole_coupling_size_MHz": 5.64, "highest_NQR_line_MHz": 1.69}, "O2": {"Vzz_1e21_V_per_m2": 10.6, "asymmetry": 0.51, "isotope": "17O", "quadrupole_coupling_size_MHz": 6.56, "highest_NQR_line_MHz": 1.88}, "O3": {"Vzz_1e21_V_per_m2": 9.02, "asymmetry": 0.08, "isotope": "17O", "quadrupole_coupling_size_MHz": 5.59, "highest_NQR_line_MHz": 1.67}}}, "ground_state": {"method": "r²SCAN+U", "program": "dft", "energy_above_hull_meV_per_atom": 39, "magnetic_order": "antiferromagnetic", "kind_of_order_is_decided_in_this_method": false}, "notes_on_the_results": {"notes": ["In 10²¹ V/m², Vzz comes out as +19.1 (asymmetry 0.50) at U. That isn't given as a value, since the f shell may be partly filled, and this calculation can't be relied on for which of its orbitals are filled.", "By Löwdin's projections in the DFT code, Au's d orbitals hold 9.57 electrons, and dxy + dx²−y² − (dxz + dyz)/2 − dz² is +0.40, with z along the axis of Vzz. These counts move charge from anions to cations, so they compare only between sites with like neighbours, and to about 0.03 electron. A positive imbalance makes Vzz more positive, but uneven p orbitals, which aren't counted, often outweigh it.", "The gradient at Au is less sure than the known error says. Those of linear gold(I) were 11 to 38% too small, and those of square-planar gold(III) up to 1.9 mm/s off, most of all where the measured one is near zero.", "The remaining notes are on the crystal's structure and ground state.", "The magnetic order is undecided, since the lowest states are too close to rank with confidence.", "The gap depends on the order: in r²SCAN+U and on the same k-points, another state, with a net moment of 1.0 μB per formula unit, has a gap that is 0.08 eV narrower.", "The electrons with a U may settle in several states, and this is the lowest that a search found in this cell."]}, "run_times": {"this_property": ["r²SCAN+U single point with electric field gradients (24 atoms, 96 k-points, spin-polarised): 60 s on 16 vCPUs (Intel Xeon).", "r²SCAN+U single point (24 atoms, 96 k-points, spin-polarised): 58 s on 16 vCPUs (Intel Xeon).", "Together these used 31 vCPU-minutes."]}}